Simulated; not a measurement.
{"formula": "NaHgCl3", "space_group": "Pnma", "property": "dielectric response", "method": {"name": "r²SCAN perturbation theory for the field, and r²SCAN+rVV10 finite displacements for the vibrations, at 0 K", "program": "dft", "known_error": "In our tests against measurements, in r²SCAN, electronic permittivities of main-group and closed-shell compounds were typically 4% too high (65 crystals)."}, "notes": ["The indices and the reflectance, at normal incidence, hold well below the gap and above the vibrations, and the polarisability is by Clausius and Mossotti's relation. A single permittivity is a mean over directions, and the single index and the reflectance follow from the mean electronic permittivity. The principal indices are listed lowest first, and the birefringence is their spread.", "Tensors have x along a and y in the plane of a and b, and a Born tensor is that of the atom at its site's listed position, with a row for each direction of the field. An element's sites are numbered in the structure's order.", "The listed frequencies are harmonic, at Γ and transverse, with each degenerate set given once, and a negative one is imaginary. Stability away from Γ wasn't calculated.", "The values leave out spin–orbit coupling.", "The remaining notes are on the crystal's structure and ground state.", "The gap of a halide in r²SCAN+rVV10 is typically 25 to 35% too narrow, by our tests."], "caution": "Some of these results are doubtful; see the notes after them.", "structure": {"cell": {"a": 8.219, "b": 4.063, "c": 15.493}, "sites": [["Na", "4c", 0.1287, 0.25, 0.0985], ["Hg", "4c", 0.1542, 0.25, 0.406], ["Cl", "4c", 0.1111, 0.25, 0.9151], ["Cl", "4c", 0.1478, 0.25, 0.5628], ["Cl", "4c", 0.5418, 0.25, 0.2327]], "relaxed_in": "r²SCAN+rVV10", "starting_structure": "a calculated one from the Materials Project"}, "values": {"static_permittivity": null, "electronic_permittivity": 3.07, "ionic_permittivity": null, "refractive_index": 1.75, "principal_refractive_indices": [1.723, 1.729, 1.804], "birefringence": 0.081, "reflectance_below_the_gap": 0.075, "electronic_polarisability_Å3_per_formula_unit": 12.6, "static_permittivity_tensor": null, "electronic_permittivity_tensor": [[2.97, 0, 0], [0, 2.99, 0], [0, 0, 3.26]], "born_charges_e": [{"site": "Na", "mean": 1.22, "tensor": [[1.27, 0, -0.05], [0, 1.12, 0], [-0.27, 0, 1.28]]}, {"site": "Hg", "mean": 2.08, "tensor": [[1.98, 0, 0.02], [0, 2.12, 0], [-0.1, 0, 2.13]]}, {"site": "Cl1", "mean": -1.38, "tensor": [[-1.56, 0, 0.07], [0, -1.79, 0], [-0.06, 0, -0.8]]}, {"site": "Cl2", "mean": -1.02, "tensor": [[-0.99, 0, 0.18], [0, -0.94, 0], [0.06, 0, -1.13]]}, {"site": "Cl3", "mean": -0.9, "tensor": [[-0.7, 0, 0.26], [0, -0.51, 0], [0.04, 0, -1.48]]}], "infrared_active_frequencies_cm-1": [14, 19, 35, 49, 63, 70, 83, 97, 108, 111, 138, 139, 140, 160, 171, 177, 193, 196, 272, 278, 328, 333], "permittivity_that_each_adds": null, "other_optical_frequencies_cm-1": [-14, -12, 9, 21, 32, 33, 37, 38, 46, 46, 65, 67, 86, 98, 101, 101, 108, 127, 127, 136, 138, 139, 159, 159, 160, 173, 173, 178, 179, 189, 196, 259, 259, 332, 345], "highest_polar_longitudinal_frequency_cm-1": 346}, "ground_state": {"method": "r²SCAN+rVV10", "program": "dft", "energy_above_hull_meV_per_atom": 46, "magnetic_order": "none"}, "notes_on_the_results": {"notes": ["The static permittivity is too unsure to count as a result. A polar vibration, at 19 cm⁻¹, is too near zero to tell whether the crystal would distort, since for such a vibration a real frequency under 20 cm⁻¹ can't be told from an imaginary one. As calculated, the static permittivity would be 11.0 along a, 45.7 along b and 5.87 along c, with a mean of 20.8.", "The lowest optical vibration's kinetic energy is 83% Cl, and the highest one's 83% Cl and 15% Hg.", "By site, the lowest vibration's kinetic energy is 61% Cl3, 11% Cl1 and 11% Cl2.", "The structure's symmetry forbids piezoelectricity.", "The remaining notes are on the crystal's structure and ground state.", "The crystal's relaxation moved far from the starting structure."]}, "run_times": {"this_property": ["r²SCAN+rVV10 finite-difference Γ-point phonons with their ground state (20 atoms, 16 k-points): 89 s on 16 vCPUs (Intel Xeon).", "r²SCAN DFPT permittivity and Born charges with their ground state (20 atoms, 16 k-points, further k-points of its own for the field's response): 19 s on 16 vCPUs (AMD EPYC).", "Together these used 29 vCPU-minutes."]}}